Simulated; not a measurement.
{"formula": "La2PtSn3", "space_group": "Pmm2", "property": "Bader charges", "method": {"name": "r²SCAN, with Bader's analysis of the density", "program": "our DFT code", "known_error": "In our tests on over 100 crystals, our DFT code's and VASP's mean charges of an element differed by 0.01 e in the median, and by about 0.3 e at most, in perchlorates, where our DFT code's match a calculation with all the electrons."}, "notes": ["Sites are numbered by element in the order of the structure's list, and are given only where an element's atoms differ by 0.05 e or more.", "A Bader charge is not an oxidation state: in a salt it's usually smaller, and in an alloy it also counts how the atoms share the space.", "Our own script averages the atoms' charges, and gives any maximum of the density on a bond between two like atoms of a non-metal or metalloid to those atoms.", "Electrons between the atoms, as in an electride, count as an atom's unless the density has a maximum there.", "The values leave out spin–orbit coupling."], "structure": {"cell": {"a": 4.399, "b": 4.804, "c": 7.933}, "sites": [["La", "1a", 0, 0, 0], ["La", "1b", 0, 0.5, 0.4786], ["Pt", "1c", 0.5, 0, 0.2967], ["Sn", "1c", 0.5, 0, 0.6271], ["Sn", "1d", 0.5, 0.5, 0.1662], ["Sn", "1d", 0.5, 0.5, 0.8123]], "relaxed_in": "r²SCAN", "starting_structure": "a calculated one from the Alexandria database"}, "values": {"mean_charges_e": {"La": 1.53, "Pt": -1.43, "Sn": -0.55}, "charges_of_unlike_sites_e": {"Sn1": -0.5, "Sn2": -0.34, "Sn3": -0.8}, "mean_basin_volumes_Å3": {"La": 24.3, "Pt": 29.3, "Sn": 29.9}}, "ground_state": {"method": "r²SCAN", "program": "our DFT code", "energy_above_hull_meV_per_atom": 63, "magnetic_order": "none"}, "run_times": {"this_property": ["Our DFT code, r²SCAN single point with Bader charges (6 atoms, 540 k-points): 58 s on 4 vCPUs (Intel Xeon)."]}}